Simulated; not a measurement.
{"formula": "MgZn2As2", "space_group": "P-3m1", "property": "large polarons", "method": {"name": "r²SCAN, by Fröhlich's model and Feynman's solution of it, from the band masses, the Born charges and the vibrations at Γ", "program": "dft", "known_error": "In our tests on six simple semiconductors and halides, the electrons' coupling lay within 20% of the value that follows from measurements in five (listed by Devreese, arXiv:cond-mat/0004497) and was half of it in CuCl (whose measured phonon we took from memory), and holes, edges of d or f bands and compounds of Pb, Bi or Po weren't tested."}, "notes": ["Spin–orbit coupling is left out. Where an edge is made of the levels of As, other than s levels, it can change that carrier's mass severalfold, and the other values change with the mass.", "Masses are in electron masses, at the polar phonons' energy from each band edge, and α is the Fröhlich coupling. The model leaves out short-range forces, which can trap a carrier whatever its α.", "Here k is in the reciprocal vectors of the cell that is given."], "caution": "Some of these results are doubtful; see the notes after them.", "structure": {"cell": {"a": 4.05, "c": 6.688}, "sites": [["Mg", "1a", 0, 0, 0], ["Zn", "2d", "1/3", "2/3", 0.3732], ["As", "2d", "1/3", "2/3", 0.7605]], "relaxed_in": "r²SCAN", "starting_structure": "a calculated one, made by putting other elements into a structure from the Materials Project or the Crystallography Open Database and relaxing it with the learned potential PET-OMat"}, "values": {"electron_frohlich_coupling": 0.422, "electron_polaron_binding_meV": 13, "electron_polaron_mass_m_e": 0.2, "hole_frohlich_coupling": 0.744, "hole_polaron_binding_meV": 23, "hole_polaron_mass_m_e": 0.93, "mean_longitudinal_polar_phonon_meV": 30}, "ground_state": {"method": "r²SCAN", "program": "dft", "energy_above_hull_meV_per_atom": 0, "magnetic_order": "none"}, "notes_on_the_results": {"notes": ["ε∞ is 12.55 and ε₀ is 28.7, and 1/ε∞ − 1/ε₀, as a mean over directions, is 0.0449. The longitudinal polar modes that screen most lie between 27 and 33 meV.", "Electrons, at a point near k = (0.41, 0, 0.34): the conductivity mass is 0.19, and α uses ⟨√m⟩² = 0.20. Summed over the polar modes, α is 0.42, and with a mean phonon of 30 meV the length √(ħ/2mω) is 25.2 Å. The polaron is bound by 12.9 meV, and its mass is 0.20. By direction and band, the masses run from about 0.13 to 0.41 or more, so one mass stands for them only roughly.", "Holes, at Γ: the conductivity mass is 0.80, and α uses ⟨√m⟩² = 0.61, over 2 bands. Summed over the polar modes, α is 0.74, and with a mean phonon of 30 meV the length √(ħ/2mω) is 14.3 Å. The polaron is bound by 22.9 meV, and its mass is 0.93. With the band's anisotropy, the coupling is taken to add to the polaron's mass as α = 0.90 would in a round band. By direction and band, the masses run from about 0.075 to 1.7 or more, so one mass stands for them only roughly.", "With so narrow a calculated gap, ε∞ and a light band's mass can be far off, and the polarons' values with them.", "The remaining notes are on the crystal's structure and ground state.", "In r²SCAN, a gap as narrow as this crystal's is often half the real one, or less."]}, "run_times": {"this_property": ["r²SCAN DFPT Γ-point phonons, permittivity and Born charges with their ground state (5 atoms, 288 k-points, 972-point k-mesh for the density and further k-points of its own for the field's response): 32 s on 16 vCPUs (AMD EPYC).", "r²SCAN single point with band energies, 3 runs (5 atoms, 288 k-points): from 7 s (bands at 1 k-point) to 22 s (bands at 197 k-points) on 4 vCPUs (Intel Xeon), summing to 38 s.", "Together these used 11 vCPU-minutes."]}}